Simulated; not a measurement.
{"title": "Zn dissolved in HfB₂", "series": ["Guests in HfB₂, between the sites", "Guests in HfB₂, on the B site", "Guests in HfB₂, on the Hf site", "Zn in conducting borides, oxides and phosphides, between the sites", "Zn in conducting borides, oxides and phosphides, on a metal's site", "Zn in conducting borides, oxides and phosphides, on a non-metal's site"], "method": "Plane-wave PAW DFT in our DFT code, in a neutral periodic cell of the ideal crystal, of fixed size, at 0 K, with no zero-point energy or spin–orbit coupling. The learned potential PET-OMat-S 1.0 proposed starting structures, and gives none of the values. r²SCAN relaxed them with quicker settings: a 2×2×2 k-mesh, a smearing of 0.2 eV, coarser grids, larger cores for a host's late metals, and plane waves that fade out around 390 eV. r²SCAN's energies are single points at those structures, on a 5×5×5 mesh (interpolated from a coarser one) with that cutoff at 390 eV and a search for lower electronic and magnetic states, and are extrapolated from a smearing of 0.1 eV to none. PBEsol, RPBE and optB86b-vdW gave single points on the coarse mesh, with spin only where r²SCAN has moments and with those structures stretched to each one's own lattice, and take r²SCAN's correction for the mesh.", "definitions": "A solution energy is that of putting one guest atom in the crystal, and is positive where that costs energy. The guest comes from hexagonal close-packed Zn. A removed host atom goes to a reservoir at either of two limits. Each is where the host meets that pure element (hexagonal close-packed Hf; α-rhombohedral B) or, if that comes first, where the other element's vacancies cost nothing. Each method has its own limits, which are named as in r²SCAN. These are outer bounds, which ignore antisites, the host's other compounds and any that the guest would form. A relaxation volume is by how much the defect would swell the crystal at a fixed shape (which the bulk modulus also assumes), from the cell's pressure. The strain energy is roughly what that swelling would take off the solution energy, and hasn't been taken off. A route's highest saddle includes the making of any vacancy, and so is its activation energy in equilibrium, along its easiest direction. Routes and sites that aren't listed aren't compared, and may be lower.", "known_errors": "These solution energies haven't been checked against measurements. Interstitials' barriers in compounds haven't been checked against measurements. In compounds, activation energies were on average 51% off the measured ones, and 9 of 10 were too high. That misses our mark for the values. In tests, a final mesh 1.6 times as dense moved 9 solution energies by 0.03 eV on average (0.9% of their size, and 0.06 eV at most). Cells of twice the size moved 15 solution energies by 0.05 eV on average (1.4% of their size, and 0.19 eV at most). VASP in our DFT code's place moved 9 solution energies by 0.01 eV on average (0.3% of their size, and 0.03 eV at most).", "doubts": ["Some of these results are doubtful; see the notes after them."], "host": {"name": "HfB₂", "structure": "AlB₂ type", "space_group": "P6/mmm (191)", "r²SCAN lattice constants, Å": [3.137, 3.137, 3.479], "r²SCAN bulk modulus, GPa": 258, "supercell": "192 sites, at least 12.55 Å from their images", "formation energy, eV per atom": {"r²SCAN": -1.07, "PBEsol": -1.08, "RPBE": -0.98, "optB86b-vdW": -1.04}, "r²SCAN mean Bader charges, e": {"Hf": 1.7, "B": -0.85}, "r²SCAN chemical potentials, in eV from the pure elements'": {"Hf-rich": {"Hf": 0.0, "B": -1.6}, "B-rich": {"Hf": -3.21, "B": 0.0}}}, "sites": {"on the Hf site": {"solution energy, eV": {"against pure Hf": {"r²SCAN": 4.63, "PBEsol": 4.73, "RPBE": 4.38, "optB86b-vdW": 4.59}, "Hf-rich": {"r²SCAN": 4.63, "PBEsol": 4.73, "RPBE": 4.38, "optB86b-vdW": 4.59}, "B-rich": {"r²SCAN": 1.42, "PBEsol": 1.5, "RPBE": 1.45, "optB86b-vdW": 1.47}}, "agreement": "r²SCAN, PBEsol, RPBE and optB86b-vdW put its value against pure Hf from 4.38 to 4.73 eV, a spread of 8% of r²SCAN's value.", "in r²SCAN": {"guest's nearest atoms' distances, Å": {"B": [2.5, 2.51, 2.51, 2.51, 2.51, 2.51, 2.51, 2.51, 2.51, 2.51, 2.51, 2.51], "Hf": [3.11, 3.11, 3.11, 3.11, 3.11, 3.12]}, "guest's Bader charge, e": 0.89, "guest's Bader volume, Å³": 9.7, "guest's moment, μB": 0.0, "relaxation volume, Å³": -1.5, "those distances in the perfect crystal, Å": {"B": [2.51, 2.51, 2.51, 2.51, 2.51, 2.51, 2.51, 2.51, 2.51, 2.51, 2.51, 2.51], "Hf": [3.14, 3.14, 3.14, 3.14, 3.14, 3.14]}, "guest's distance from the site, Å": 0.0, "largest move of a host atom, Å": 0.03, "strain energy of the fixed cell, eV": 0.0, "atoms around the guest (x y z from it, Å)": "B -1.56 -0.90 1.75; B 0.00 -1.80 1.75; B -1.56 -0.90 -1.75; B 0.00 -1.80 -1.75; B -1.55 0.90 1.75; B -1.55 0.90 -1.75; B 1.56 -0.90 1.75; B 1.56 -0.90 -1.75; B 0.00 1.80 1.75; B 0.00 1.80 -1.75; B 1.56 0.90 1.75; B 1.56 0.90 -1.75; Hf -1.55 -2.69 0.00; Hf -3.11 0.00 0.00; Hf 1.56 -2.69 0.00; Hf -1.55 2.70 0.00; Hf 3.11 0.00 0.00; Hf 1.56 2.70 0.00"}}, "on the B site": {"solution energy, eV": {"against pure B": {"r²SCAN": 3.05, "PBEsol": 3.13, "RPBE": 3.17, "optB86b-vdW": 3.13}, "Hf-rich": {"r²SCAN": 1.45, "PBEsol": 1.51, "RPBE": 1.7, "optB86b-vdW": 1.57}, "B-rich": {"r²SCAN": 3.05, "PBEsol": 3.13, "RPBE": 3.17, "optB86b-vdW": 3.13}}, "agreement": "r²SCAN, PBEsol, RPBE and optB86b-vdW put its value against pure B from 3.05 to 3.17 eV, a spread of 4% of r²SCAN's value.", "in r²SCAN": {"guest's nearest atoms' distances, Å": {"B": [1.97, 1.97, 1.97]}, "guest's Bader charge, e": -0.66, "guest's Bader volume, Å³": 11.8, "guest's moment, μB": 0.0, "relaxation volume, Å³": 10.1, "those distances in the perfect crystal, Å": {"B": [1.81, 1.81, 1.81]}, "guest's distance from the site, Å": 0.0, "largest move of a host atom, Å": 0.16, "strain energy of the fixed cell, eV": 0.04, "atoms around the guest (x y z from it, Å)": "B -1.71 -0.99 0.00; B 1.71 -0.99 0.00; B 0.00 1.97 0.00; Hf 0.00 -1.86 1.78; Hf 1.61 0.93 1.78; Hf 0.00 -1.86 -1.78; Hf -1.61 0.93 1.78; Hf -1.61 0.93 -1.78; Hf 1.61 0.93 -1.78; B 3.17 -0.01 0.00; B 1.58 2.75 0.00; B -1.59 -2.74 0.00; B 1.59 -2.74 0.00; B -1.58 2.75 0.00; B -3.17 -0.01 0.00; B 0.00 0.00 3.47; B 0.00 0.00 -3.47"}}, "added, as an interstitial": {"solution energy, eV": {"r²SCAN": 8.48, "PBEsol": 8.51, "RPBE": 8.27, "optB86b-vdW": 8.33}, "agreement": "r²SCAN, PBEsol, RPBE and optB86b-vdW put it from 8.27 to 8.51 eV, a spread of 3% of r²SCAN's value.", "in r²SCAN": {"form": "The guest is on a site of B, 0.05 Å from its centre. Empty or shared site: B (1.8 Å from the guest). An atom of B (2.0 Å from the guest) lies off the sites, 1.42 Å from an atom of B. An atom of B (2.0 Å from the guest) lies off the sites, 1.42 Å from an atom of B.", "guest's nearest atoms' distances, Å": {"B": [2.0, 2.0, 2.03, 2.04]}, "guest's moment, μB": 0.0, "relaxation volume, Å³": 22.8, "atoms around the guest (x y z from it, Å)": "B -1.72 1.02 0.00; B 1.72 1.02 0.00; B 0.71 -1.91 0.00; B -0.71 -1.91 0.00; Hf 0.00 1.89 -1.78; Hf 0.00 1.89 1.78; Hf -1.69 -0.85 -1.82; Hf -1.69 -0.85 1.82; Hf 1.69 -0.85 1.82; Hf 1.69 -0.85 -1.82; B -1.59 2.77 0.00; B 1.59 2.77 0.00; B -3.21 0.06 0.00; B 3.21 0.06 0.00; B 1.95 -2.77 0.00; B -1.95 -2.77 0.00; B 0.00 0.05 -3.47; B 0.00 0.05 3.47", "strain energy of the fixed cell, eV": 0.22}}}, "compared": {"Hf-rich": {"lowest of these sites": {"r²SCAN": "B site", "PBEsol": "B site", "RPBE": "B site", "optB86b-vdW": "B site"}, "each route's highest saddle over the guest on its lowest site, eV": {"as an interstitial": {"r²SCAN": 10.55, "PBEsol": 10.31, "RPBE": 10.07, "optB86b-vdW": 10.16}, "by Hf vacancies": {"r²SCAN": 12.91, "PBEsol": 13.55, "RPBE": 11.9, "optB86b-vdW": 12.8}}, "lowest of these routes": {"r²SCAN": "as an interstitial", "PBEsol": "as an interstitial", "RPBE": "as an interstitial", "optB86b-vdW": "as an interstitial"}}, "B-rich": {"lowest of these sites": {"r²SCAN": "Hf site", "PBEsol": "Hf site", "RPBE": "Hf site", "optB86b-vdW": "Hf site"}, "each route's highest saddle over the guest on its lowest site, eV": {"as an interstitial": {"r²SCAN": 10.57, "PBEsol": 10.32, "RPBE": 10.32, "optB86b-vdW": 10.26}, "by Hf vacancies": {"r²SCAN": 6.51, "PBEsol": 7.09, "RPBE": 6.29, "optB86b-vdW": 6.65}}, "lowest of these routes": {"r²SCAN": "by Hf vacancies", "PBEsol": "by Hf vacancies", "RPBE": "by Hf vacancies", "optB86b-vdW": "by Hf vacancies"}}}, "notes_on_the_results": {"doubts": ["In r²SCAN the guest and a vacancy on the Hf sites still repel by 0.37 eV when 5.43 Å apart. If that comes from the cell's size, that site's solution, binding and activation energies are off by up to as much.", "The route as an interstitial has doubts, which its own record lists.", "The route by Hf vacancies has doubts, which its own record lists."]}, "run_times": ["r²SCAN relaxation of the perfect supercell, in our DFT code (192 atoms): 156 s on 16 vCPUs (AMD EPYC).", "r²SCAN single points at the full cutoff, on the fine mesh with a search for lower electronic states, and on the coarse mesh, in our DFT code (192 atoms): 618 s on 32 vCPUs (AMD EPYC).", "single points in PBEsol, RPBE, optB86b-vdW, in our DFT code (192 atoms): 311 s on 8 vCPUs (AMD EPYC).", "relaxations of a reference crystal or molecule in each functional, in our DFT code, 8 runs (2 to 36 atoms): 5 to 49 s each on 8 vCPUs (AMD EPYC).", "a search for single sites' forms with the learned potential PET-OMat-S 1.0, which only proposes structures, 2 runs (192 atoms): 138 to 155 s each on 4 vCPUs (AMD EPYC).", "r²SCAN relaxations of one site, in our DFT code, 2 runs (192 atoms): 306 to 462 s each on 8 vCPUs (AMD EPYC 9755, Intel Xeon 6975P-C).", "r²SCAN single points at the full cutoff, on the fine mesh with a search for lower electronic states, and on the coarse mesh, in our DFT code, 7 runs (192 to 193 atoms): 40 to 47 s each on one H100.", "single points in PBEsol, RPBE, optB86b-vdW, in our DFT code, 3 runs (192 to 193 atoms): 12 to 34 s each on one H100.", "a search for forms and paths with the learned potential PET-OMat-S 1.0, which only proposes structures (193 atoms): 4,194 s on 8 vCPUs (AMD EPYC).", "a stretch of the search for the lowest path, which is many r²SCAN relaxations and elastic bands, in our DFT code, 3 runs (193 atoms): 1,585 to 2,784 s each on one H100.", "a search for forms and paths with the learned potential PET-MAD-S 1.6, which only proposes structures (193 atoms): 6,374 s on 8 vCPUs (AMD EPYC)."]}